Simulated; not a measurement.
{"formula": "BaCu2SnS4", "space_group": "C2", "property": "band gap", "method": {"name": "HSE06, without phonons or spin–orbit coupling, but for the values that name the coupling", "program": "dft", "known_error": "In our tests on 80 compounds of Cu or Ag, HSE06 missed the measured gap by 0.35 eV on average, and was usually too narrow."}, "notes": ["The change that spin–orbit coupling makes to the gap is from HSE06 made self-consistent with it.", "Coordinates of k are in the reciprocal axes of the conventional cell."], "structure": {"cell": {"a": 10.816, "b": 6.32, "c": 7.514, "beta": 131.18}, "sites": [["Ba", "2a", 0, 0, 0], ["Cu", "4c", 0.2003, 0.9423, 0.6227], ["Sn", "2b", 0, 0.505, 0.5], ["S", "4c", 0.1715, 0.7397, 0.8357], ["S", "4c", 0.1765, 0.2696, 0.4968]], "relaxed_in": "r²SCAN", "starting_structure": "a calculated one from the Alexandria database"}, "values": {"band_gap_eV": 2.13, "gap_type": "indirect, but nearly direct", "valence_top_at": "zone-boundary point k = (1, 0, 0)", "conduction_bottom_at": "Γ", "least_direct_gap_eV": 2.15, "least_direct_gap_at": "Γ", "band_gap_with_spin_orbit_eV": 2.12, "least_direct_gap_with_spin_orbit_eV": 2.14}, "measured": ["Measured on Cu2BaSnS4 (trigonal, P31): band gap 1.88 eV.", "Measured on Cu2BaSnS4 (P31): band gap 1.9 eV.", "Measured on Cu2BaSnS4 (P31): band gap 2.05 eV.", "Measured on Cu2BaSnS4 (P31): band gap 1.95 eV."], "ground_state": {"method": "r²SCAN", "program": "dft", "energy_above_hull_meV_per_atom": 29, "band_gap_eV": 1.21, "band_gap_with_spin_orbit_eV": 1.21, "magnetic_order": "none"}, "notes_on_the_results": {"notes": ["The remaining notes are on the crystal's structure and ground state.", "The crystal lies 29 meV per atom above another structure of this formula, one from the Materials Project in space group P3_121."]}, "run_times": {"this_property": ["HSE06 single point with band energies, 2 runs (8 atoms): 7 s (3×3×3 k-mesh, bands at 1 k-point) and 22 s (100 k-points, bands at 3 k-points) on 16 vCPUs (AMD EPYC).", "HSE06+SOC single point with band energies (8 atoms, 3×3×3 k-mesh, bands at 1 k-point): 60 s on 16 vCPUs (AMD EPYC).", "Together these used 24 vCPU-minutes."]}}